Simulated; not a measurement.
{"formula": "Ca2AgBiS4", "space_group": "Fmm2", "property": "infrared spectrum", "method": {"name": "r²SCAN, from the harmonic vibrations at Γ and the Born charges", "program": "dft", "known_error": "In our tests of r²SCAN on 200 measured infrared and Raman lines of 41 crystals, half of the frequencies were within 1.6% and nine in ten within 7%, soft ones worst, but no intensity was compared with a measurement."}, "notes": ["By symmetry, the optical modes are 3A2, seen in Raman spectra alone; and 6A1 + 6B1 + 6B2, seen in both Raman and infrared spectra.", "Only a few kinds of bond are examined in naming a mode's motion, so it may also stretch others.", "The lines are at their harmonic, transverse frequencies. Stability away from Γ wasn't calculated. Intensities are areas, averaged over directions and for a mole of the formula as it's written. A relative one has the largest as 100, and is null where symmetry forbids the line. Brackets give the direction of the field that is absorbed. Only the main shares of the kinetic energy are given.", "r²SCAN can greatly overstate the polar distortion of a salt of Pb or Bi, and the frequencies and the static permittivity may then be well off.", "The remaining notes are on the crystal's structure and ground state.", "The ground state's two gaps alone don't show whether spin–orbit coupling has inverted the bands.", "r²SCAN puts Cu's and Ag's filled d levels too high, so such a compound's gap is typically 0.6 to 1.1 eV too narrow, and can close.", "With spin–orbit coupling a gap in r²SCAN is usually too narrow, unless the bands are inverted, so it needn't be nearer the real one than the gap without."], "caution": "Some of these results are doubtful; see the notes after them.", "values": {"infrared_active_lines": 18, "strongest_line_cm-1": 135, "its_intensity_km_per_mol": 1130, "total_intensity_km_per_mol": 5138, "highest_polar_longitudinal_frequency_cm-1": 302, "lines": [{"frequency_cm-1": 25, "symmetry": "B2 (∥ b)", "relative_intensity": 10, "raman_active": true, "kinetic_energy": "Ag 77%", "motion": "stretches Ag–S"}, {"frequency_cm-1": 44, "symmetry": "A1 (∥ c)", "relative_intensity": 1, "raman_active": true, "kinetic_energy": "Ag 77%"}, {"frequency_cm-1": 46, "symmetry": "B1 (∥ a)", "relative_intensity": 3, "raman_active": true, "kinetic_energy": "Ag 73%"}, {"frequency_cm-1": 75, "symmetry": "B1 (∥ a)", "relative_intensity": 7, "raman_active": true, "kinetic_energy": "Bi 47%, Ca 31%, S 21%"}, {"frequency_cm-1": 79, "symmetry": "A1 (∥ c)", "relative_intensity": 1, "raman_active": true, "kinetic_energy": "Bi 42%, Ca 35%, S 23%"}, {"frequency_cm-1": 106, "symmetry": "B2 (∥ b)", "relative_intensity": 19, "raman_active": true, "kinetic_energy": "Bi 55%, Ca 22%, S 21%"}, {"frequency_cm-1": 135, "symmetry": "B1 (∥ a)", "relative_intensity": 100, "raman_active": true, "kinetic_energy": "S 86%", "motion": "stretches Bi–S and Ag–S"}, {"frequency_cm-1": 143, "symmetry": "A1 (∥ c)", "relative_intensity": 57, "raman_active": true, "kinetic_energy": "S 89%", "motion": "stretches Ag–S"}, {"frequency_cm-1": 153, "symmetry": "A2", "relative_intensity": null, "raman_active": true, "kinetic_energy": "Ca 69%, S 31%"}, {"frequency_cm-1": 154, "symmetry": "B2 (∥ b)", "relative_intensity": 4, "raman_active": true, "kinetic_energy": "Ca 65%, S 34%"}, {"frequency_cm-1": 164, "symmetry": "B1 (∥ a)", "relative_intensity": 8, "raman_active": true, "kinetic_energy": "S 61%, Ca 36%", "motion": "stretches Ag–S"}, {"frequency_cm-1": 166, "symmetry": "B2 (∥ b)", "relative_intensity": 79, "raman_active": true, "kinetic_energy": "S 64%, Ca 35%", "motion": "stretches Bi–S and Ag–S"}, {"frequency_cm-1": 179, "symmetry": "B1 (∥ a)", "relative_intensity": 15, "raman_active": true, "kinetic_energy": "Ca 60%, S 36%", "motion": "stretches Bi–S"}, {"frequency_cm-1": 185, "symmetry": "A1 (∥ c)", "relative_intensity": 28, "raman_active": true, "kinetic_energy": "S 98%", "motion": "stretches Bi–S"}, {"frequency_cm-1": 219, "symmetry": "A1 (∥ c)", "relative_intensity": 10, "raman_active": true, "kinetic_energy": "S 99%", "motion": "stretches Bi–S and Ag–S"}, {"frequency_cm-1": 220, "symmetry": "A2", "relative_intensity": null, "raman_active": true, "kinetic_energy": "S 98%"}, {"frequency_cm-1": 241, "symmetry": "B2 (∥ b)", "relative_intensity": 19, "raman_active": true, "kinetic_energy": "S 73%, Ca 27%"}, {"frequency_cm-1": 241, "symmetry": "B1 (∥ a)", "relative_intensity": 45, "raman_active": true, "kinetic_energy": "S 60%, Ca 40%"}, {"frequency_cm-1": 242, "symmetry": "A1 (∥ c)", "relative_intensity": 46, "raman_active": true, "kinetic_energy": "S 60%, Ca 40%"}, {"frequency_cm-1": 256, "symmetry": "A2", "relative_intensity": null, "raman_active": true, "kinetic_energy": "S 70%, Ca 30%"}, {"frequency_cm-1": 256, "symmetry": "B2 (∥ b)", "relative_intensity": 0, "raman_active": true, "kinetic_energy": "S 70%, Ca 30%"}]}, "structure": {"cell": {"a": 8.003, "b": 11.466, "c": 8.03}, "sites": [["Ag", "4a", 0, 0, 0], ["Ca", "8b", 0.25, 0.25, 0.2178], ["Bi", "4a", 0, 0, 0.4846], ["S", "8c", 0, 0.2459, 0.4687], ["S", "8d", 0.2394, 0, 0.7117]], "relaxed_in": "r²SCAN", "starting_structure": "a calculated one from the Alexandria database"}, "ground_state": {"method": "r²SCAN", "program": "dft", "energy_above_hull_meV_per_atom": 13, "magnetic_order": "none"}, "notes_on_the_results": {"notes": ["The Born charges, as means over directions and each element's atoms, are 1.65 for Ag, 2.26 for Ca, 5.54 for Bi and −2.93 for S. A line's dipole needn't follow from the mean Born charges, since their principal values run from −5.83 to −1.72 for S.", "Spin–orbit coupling more than halves the gap in r²SCAN, so these values, which leave it out, may be far off."]}, "run_times": {"this_property": ["r²SCAN DFPT Γ-point phonons, permittivity and Born charges with their ground state (8 atoms, 128 k-points, 9×9×9 k-mesh for the density and further k-points of its own for the field's response): 2.1 min on 16 vCPUs (AMD EPYC).", "r²SCAN DFPT Γ-point phonons with their ground state (8 atoms, 432 k-points): 50 s on 16 vCPUs (AMD EPYC).", "Together these used 47 vCPU-minutes."]}}